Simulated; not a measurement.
{"formula": "Ni4Cu3Si", "space_group": "I4/mmm", "property": "orbital make-up of the electronic states", "method": {"name": "r²SCAN, with Löwdin's projections of the states", "program": "our DFT code", "known_error": "In our tests on 61 crystals, our DFT code and VASP agreed within 0.05 eV on a centre and 1 point on a share nine times in ten, but another choice of orbitals often changes a share by 10 to 60% of itself, and typically moves a centre by 0.1 eV, or by 0.3 for an early metal's d and 0.7 for a metal's p."}, "notes": ["Our DFT code projects the states on free atoms' orbitals, made orthogonal by Löwdin's method, and our own script averages over energy, so counts and shares are approximate.", "A shell's centre is the mean energy of the middle 80% of its filled states, over all its element's atoms, and its marks are the means around their 10% and 90% points. Its count includes its share of the bonds, so a formally empty shell has one too.", "Energies are from the Fermi level, and states are counted down to −12 eV, or −17 for Si 3p. A shell may have gaps between its marks, so its centre is a mean and needn't be a level. Weight in a distant band can pull a mark far out, and the centre too.", "Densities of states are of both spins, and are converged to about 5%, except beside narrow peaks and in dips. Those at the Fermi level are averaged over about 0.1 eV, so beside a steep edge they take in its tail.", "The rest of the states lies in shells that aren't named, such as most elements' outer s, or in no orbital, as between the atoms. Most metals' empty p shells aren't projected on, so their neighbours' counts and shares take in part of that weight."], "values": {"filled_shells": {"Ni 3d": {"electrons_per_atom": 8.9, "centre_eV": -1.86, "lower_mark_eV": -4.1, "upper_mark_eV": -0.6}, "Cu 3d": {"electrons_per_atom": 9.7, "centre_eV": -3.02, "lower_mark_eV": -4.5, "upper_mark_eV": -1.2}, "Si 3p": {"electrons_per_atom": 3.1, "centre_eV": -5.04, "lower_mark_eV": -7.4, "upper_mark_eV": -1.9}}, "states_at_the_fermi_level_per_eV_per_atom": 0.39, "mean_states_per_eV_per_atom_in_ranges_from_the_fermi_level": {"−1.5 to 0 eV": 1.78, "−0.3 to 0 eV": 0.45, "0 to 0.3 eV": 0.39, "0 to 1.5 eV": 0.36}, "shares_at_the_fermi_level_percent": {"Ni 3d": 56, "Cu 3d": 16, "Si 3p": 9, "the rest": 19}, "states_at_the_fermi_level_per_eV_per_atom_of_its_element": {"Ni 3d": 0.44, "Cu 3d": 0.16, "Si 3p": 0.29}}, "structure": {"cell": {"a": 3.691, "c": 12.679}, "sites": [["Ni", "8g", 0, 0.5, 0.1196], ["Cu", "2a", 0, 0, 0], ["Cu", "4e", 0, 0, 0.2489], ["Si", "2b", 0, 0, 0.5]], "relaxed_in": "r²SCAN", "starting_structure": "a calculated one from the Alexandria database"}, "ground_state": {"method": "r²SCAN", "program": "our DFT code", "energy_above_hull_meV_per_atom": 53, "magnetic_order": "none"}, "notes_on_the_results": {"notes": ["Within 1.5 eV of the Fermi level the density of states, per eV and atom and averaged over about 0.1 eV, is highest (2.67) at −1.10 eV. It stays above half of that from −2.93 to −0.48 eV, which reaches beyond those 1.5 eV. Within 1.5 eV of the Fermi level it is lowest (0.28) at the upper end of that range."]}, "run_times": {"this_property": ["Our DFT code, r²SCAN single point with density of states (8 atoms, 10×10×10 k-mesh, 19×19×19 k-mesh for the density of states): 20 s on 16 vCPUs (AMD EPYC)."]}}